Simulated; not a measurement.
{"formula": "Ba2CuAu6In", "space_group": "C2/m", "property": "optical response and colour of a metal", "method": {"name": "r²SCAN", "program": "dft", "known_error": "In our tests on 21 metals, its reflectance near 633 nm missed the measured one by 4 percentage points in the median, but by 19 to 28 in copper, TiN and AuAl₂, and in an earlier test by 38 in VN."}, "notes": ["The spectrum is that of independent particles, without local fields or spin–orbit coupling. The free electrons' damping isn't calculated, but taken as 0.1 eV. The transitions between bands are smeared by 0.1 eV, and their lifetimes, which would smooth peaks and dips, are left out.", "A reflectance is a flat surface's at normal incidence, and the colour is that of its mirror reflection in daylight. They and ε are means over polarisations. The film is free-standing and has that mean ε, and the sunlight is AM1.5G. The sphere is far smaller than the wavelength, and a value for a range is a mean over photon energy.", "r²SCAN puts the filled d bands of Au too high, so any transitions from them begin too low, in a true metal by some tenths of an eV.", "The lowest plasmon is taken as the first energy at which ε₁ rises through zero with an ε₂ under 2, or under 5 if that zero is sharp. The strongest peak of energy loss can lie far higher."], "structure": {"cell": {"a": 12.253, "b": 6.424, "c": 8.288, "beta": 128.23}, "sites": [["Ba", "4i", 0.2597, 0, 0.7074], ["Cu", "2a", 0, 0, 0], ["Au", "4i", 0.2474, 0, 0.124], ["Au", "8j", 0.0286, 0.2242, 0.7741], ["In", "2d", 0, 0.5, 0.5]], "relaxed_in": "r²SCAN", "starting_structure": "a calculated one from the Alexandria database"}, "values": {"unscreened_plasma_energy_of_free_electrons_eV": 3.66, "least_unscreened_plasma_energy_over_polarisations_eV": 2.49, "polarisation_of_plasmon_and_onset": "in the direction in which the crystal conducts best", "lowest_plasmon_eV": 7.83, "interband_onset_eV": null, "reflectance_percent": {"450 nm": 49, "550 nm": 59, "633 nm": 61, "650 nm": 61}, "permittivity_at_633_nm": {"ε1": -7.7, "ε2": 16}, "interband_ε2": {"0.5 eV": 57, "0.75 eV": 35, "1 eV": 30, "1.25 eV": 23, "1.5 eV": 21, "2 eV": 15, "3 eV": 7.3, "5 eV": 4.8}, "plasmonic_quality_−ε1/ε2_at_633_nm": 0.47, "colour_CIELAB": {"L*": 81, "a*": 0, "b*": 9, "C*": 9}, "sunlight_absorbed_by_an_opaque_piece_percent": 40, "daylight_through_a_10_nm_film_percent": 35, "width_of_hyperbolic_range_eV": 0.0, "absorption_of_a_small_sphere_in_water_um2_per_um3": {"400 to 700 nm": 27, "700 to 1350 nm": 6.0}, "mean_interband_ε2_from_800_to_2500_nm": 31}, "ground_state": {"method": "r²SCAN", "program": "dft", "energy_above_hull_meV_per_atom": 77, "magnetic_order": "none"}, "notes_on_the_results": {"notes": ["The free electrons' plasma energy is 3.66 eV (4.2 along b, 4.1 nearly perpendicular to the ab plane and 2.5 at 4° from a). The plasmon is given for light polarised in the direction in which the crystal conducts best. With the transitions between bands, the lowest plasmon lies at 7.83 eV, where that polarisation's ε₁ rises through zero and ε₂, with the free electrons' part, is 1.9.", "For light polarised in the direction in which the crystal conducts best, the ε₂ of the transitions between bands is already over 1 at 0.3 eV, the lowest energy that is looked at, so no onset is given. A clear window, in which it stays under 1 just above the plasmon, is looked for only where the plasmon lies under 5 eV.", "At 633 nm, by axis, ε is −12 + 17i along b, −6.8 + 14i perpendicular to the ab plane and −3.9 + 18i along a. Depending on the polarisation, the reflectance runs from 57 to 68%, a contrast of 12 points by the unrounded values.", "The absorption of a small sphere of it in water has no strong, clear peak between 0.5 and 5 eV, but rises to 76 μm² per μm³ by 5 eV. The sphere's plasmon needs ε₁ near −3.5 and a small ε₂.", "From 3.74 eV to 7.14 eV, ε₁ is negative for one polarisation and positive for another, and that is the widest of several such stretches. But to count as hyperbolic it has to be larger in size than ε₂ in both, and no such range is 0.05 eV wide. Within that stretch it comes nearest at 5.10 eV, where ε is −1.1 + 4.7i at 57° from a and 1.1 + 4.5i at 19° from c."]}, "run_times": {"this_property": ["r²SCAN single point with independent-particle optics (10 atoms, 288 k-points, 144-point k-mesh for the optics, 165 bands, k·p interpolation between the k-points): 49 s on 16 vCPUs (AMD EPYC)."]}}